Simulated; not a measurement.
{"formula": "Sr11P10", "space_group": "Immm", "property": "electric field gradients and quadrupole couplings", "method": {"name": "r²SCAN+rVV10", "program": "dft", "known_error": "In our tests on 74 crystals, 83 quadrupole couplings of various elements lay typically 10% from the measured ones, and within 25% four times in five, though small ones can be far off."}, "notes": ["The gradients are for atoms at rest. Vzz is the tensor's principal value of largest size. A coupling is the size of eQVzz/h, for the isotope's tabulated quadrupole moment Q (Stone, IAEA, INDC(NDS)-0833, 2021). A site's number counts its element's sites in the structure's order."], "caution": "Some of these results are doubtful; see the notes after them.", "structure": {"cell": {"a": 11.022, "b": 11.552, "c": 17.386}, "sites": [["Sr", "4i", 0, 0, 0.3534], ["Sr", "8l", 0, 0.2529, 0.1858], ["Sr", "8l", 0, 0.3197, 0.3885], ["Sr", "8m", 0.2501, 0, 0.1967], ["Sr", "8m", 0.3257, 0, 0.4001], ["Sr", "8n", 0.1772, 0.1655, 0], ["P", "4e", 0.3968, 0, 0], ["P", "4g", 0, 0.3468, 0], ["P", "4i", 0, 0, 0.1152], ["P", "4j", 0.5, 0, 0.2557], ["P", "8n", 0.4019, 0.3714, 0], ["P", "16o", 0.2156, 0.2155, 0.3077]], "relaxed_in": "r²SCAN+rVV10", "starting_structure": "a guess, made by putting other elements into a known structure and scaling its cell"}, "values": {"sites": {"Sr1": {"Vzz_1e21_V_per_m2": -1.93, "asymmetry": 0.86, "Vzz_axis": "along c", "isotope": "87Sr", "quadrupole_coupling_size_MHz": 14.2, "highest_NQR_line_MHz": 2.22}, "Sr2": {"Vzz_1e21_V_per_m2": -4.49, "asymmetry": 0.9, "Vzz_axis": "towards a neighbouring P", "isotope": "87Sr", "quadrupole_coupling_size_MHz": 33.1, "highest_NQR_line_MHz": 5.14}, "Sr3": {"Vzz_1e21_V_per_m2": 2.44, "asymmetry": 0.21, "Vzz_axis": "at 71° to its shortest bond (to P)", "isotope": "87Sr", "quadrupole_coupling_size_MHz": 18.0, "highest_NQR_line_MHz": 2.99}, "Sr4": {"Vzz_1e21_V_per_m2": -8.75, "asymmetry": 0.69, "Vzz_axis": "towards a neighbouring P", "isotope": "87Sr", "quadrupole_coupling_size_MHz": 64.5, "highest_NQR_line_MHz": 10.3}, "Sr5": {"Vzz_1e21_V_per_m2": 3.74, "asymmetry": 0.41, "Vzz_axis": "towards a neighbouring P", "isotope": "87Sr", "quadrupole_coupling_size_MHz": 27.6, "highest_NQR_line_MHz": 4.54}, "Sr6": {"Vzz_1e21_V_per_m2": -7.97, "asymmetry": 0.39, "Vzz_axis": "towards a neighbouring P", "isotope": "87Sr", "quadrupole_coupling_size_MHz": 58.8, "highest_NQR_line_MHz": 9.68}, "P1": {"Vzz_1e21_V_per_m2": 11.7, "asymmetry": 0.37}, "P2": {"Vzz_1e21_V_per_m2": -3.42, "asymmetry": 0.8}, "P3": {"Vzz_1e21_V_per_m2": -1.65, "asymmetry": 0.85}, "P4": {"Vzz_1e21_V_per_m2": 2.91, "asymmetry": 0.43}, "P5": {"Vzz_1e21_V_per_m2": -8.53, "asymmetry": 0.55}, "P6": {"Vzz_1e21_V_per_m2": 9.86, "asymmetry": 0.65}}}, "ground_state": {"method": "r²SCAN+rVV10", "program": "dft", "energy_above_hull_meV_per_atom": 29, "magnetic_order": "none"}, "notes_on_the_results": {"notes": ["Where the asymmetry is near 1, Vzz's sign and axis say little.", "The remaining notes are on the crystal's structure and ground state.", "In r²SCAN+rVV10, a gap as narrow as this crystal's is often half the real one, or less."]}, "run_times": {"this_property": ["r²SCAN+rVV10 single point with electric field gradients (42 atoms, 48 k-points): 30 s on 16 vCPUs (Intel Xeon)."]}}